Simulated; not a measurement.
{"material": "amorphous As₁₆Ge₁₄Se₇₀", "family": "selector and phase-change alloys", "design": {"base": "Se", "second": "Ge", "second_percent": 14, "third": "As", "third_percent": 16, "fourth": null, "fourth_percent": 0}, "nominal_atomic_percent": {"As": 16.0, "Ge": 14.0, "Se": 70.0}, "method": "One cell of this glass, which learned potentials quenched from the melt and DFT then relaxed. One cell's values scatter about the glass's. The melts were cooled under a load, which was chosen to bring six trial glasses near their measured densities. So fast a quench leaves more disorder than a real glass has, and the composition may really crystallise or unmix. VASP then calculated the cells in r²SCAN+rVV10 at one k-point, without spin. A cell counts as relaxed if no force is over 0.15 eV/Å. A learned potential proposes how the ions follow a strain or a field, and directions in which it slides are pinned. That can leave one cell's modulus a fifth too high. The moduli are Voigt's averages, an upper bound. Neighbours are counted within 0.4 Å of the sum of their covalent radii but not across four-membered rings, and their means are over the atoms. The mean bond length averages each kind of bond's median. The formation energy is from the elements' crystals and molecules, whose runs had their own cutoff and k-meshes, with no correction. The electrons' responses are plain r²SCAN's. The spectrum is of independent electrons on a finer mesh, with the empty bands raised by HSE06's shift. Tauc's line is fitted where α is 100,000 to 400,000 per cm. The index is at 1550 nm, from that spectrum alone. The index leaves out the defects' absorption, below the Tauc gap or under 0.25 eV in r²SCAN. A nearly gapless cell's index can be a fifth from the others'.", "check_against_measurements": {"summary": "Against measurements on chalcogenide films and glasses, this method's mean error, and its root-mean-square error in a change, were: density 3% low and 4% (32 cases, and 1 with no value); Young's modulus 14% low and 20% (32 cases); index 7% high and 11% (18 cases); dielectric constant κ 4% high and 24% (8 cases, and 2 with no value); Tauc gap 22% low and 29% (27 cases). Over amorphous materials of all sorts, they were 1% high and 2% for 50 bond lengths, and 1% high and 13% for 53 coordination numbers. Between like materials the Tauc gap did no better than predicting no change. There were too few cases to judge dielectric constant κ. No formation energy or thermal conductivity was compared.", "properties": {"density": {"bar": "met", "least_change_taken_as_resolved": "10%"}, "Young's modulus": {"bar": "missed, with an error in a change of 20%, against a bar of 13% and 44% for predicting no change", "least_change_taken_as_resolved": "22%"}, "refractive index": {"bar": "missed, with an error in a change of 11%, against a bar of 3.5% and 22% for predicting no change", "least_change_taken_as_resolved": "13%"}, "mean bond length": {"bar": "missed, with an error in a change of 2.7% among films, against a bar of 2% and 22% for predicting no change", "least_change_taken_as_resolved": "4%"}, "mean coordination number": {"bar": "missed, with an error in a change of 13% (15% among films), against a bar of 10% and 69% for predicting no change", "least_change_taken_as_resolved": "17%"}}, "failed": {"Tauc gap, between like materials": "an error in a change of 29%, against a bar of 9% and 24% for predicting no change"}}, "atoms_in_the_cell": {"As": 16, "Ge": 14, "Se": 70}, "density_g_per_cm3": 4.342, "youngs_modulus_gpa": 13.459, "mean_coordination": 2.46, "mean_bond_length_angstrom": 2.398, "formation_energy_ev_per_atom": -0.093, "bulk_modulus_gpa": 12.531, "shear_modulus_gpa": 5.094, "failures": [], "structure_from_the_learned_potential": {"cubic_cell_side_angstrom": 14.377, "positions_angstrom": {"As": [[12.158, 3.475, 12.059], [9.354, 2.036, 11.569], [1.286, 12.148, 4.752], [13.218, 0.188, 0.586], [13.481, 11.716, 7.375], [3.643, 6.255, 1.045], [11.982, 11.273, 4.269], [5.966, 10.59, 7.712], [9.728, 11.14, 14.1], [2.797, 0.55, 10.652], [5.222, 5.502, 12.329], [8.429, 0.519, 0.334], [0.153, 1.3, 8.663], [1.8, 3.925, 10.234], [9.749, 13.94, 7.848], [5.534, 7.964, 10.088]], "Ge": [[6.802, 3.154, 0.576], [1.586, 6.811, 3.804], [7.214, 0.803, 5.502], [4.076, 13.004, 12.957], [8.785, 9.861, 2.935], [12.345, 8.19, 12.901], [6.169, 4.322, 5.667], [4.475, 1.827, 3.615], [8.202, 6.203, 8.275], [13.919, 11.531, 10.72], [6.819, 7.933, 5.523], [2.433, 13.835, 1.563], [13.021, 2.781, 2.346], [12.743, 5.417, 4.618]], "Se": [[8.05, 11.965, 12.595], [11.78, 4.61, 1.505], [2.346, 10.815, 6.492], [13.93, 6.416, 12.679], [6.963, 10.061, 4.435], [3.896, 2.694, 10.391], [4.318, 12.126, 6.837], [5.582, 12.344, 0.312], [1.771, 7.551, 9.341], [2.81, 8.721, 3.063], [10.375, 0.618, 13.276], [9.559, 12.946, 11.037], [10.655, 7.297, 14.333], [2.285, 0.949, 3.418], [2.135, 6.154, 6.005], [8.953, 7.481, 6.418], [8.854, 11.944, 1.803], [13.445, 9.296, 9.954], [9.043, 13.671, 5.55], [5.183, 7.913, 12.488], [2.327, 8.292, 0.807], [14.037, 13.558, 5.908], [4.914, 3.46, 1.961], [8.888, 11.966, 8.946], [13.608, 9.961, 13.949], [4.142, 3.066, 5.623], [11.337, 8.875, 10.868], [0.122, 2.254, 0.586], [1.919, 11.666, 10.566], [6.672, 1.458, 13.31], [11.888, 0.714, 2.553], [14.198, 10.255, 4.388], [12.81, 11.819, 12.792], [12.467, 5.818, 6.909], [3.129, 5.026, 13.438], [13.055, 5.34, 10.792], [8.18, 1.257, 8.571], [2.206, 0.013, 8.378], [3.016, 0.555, 13.94], [7.582, 8.402, 1.462], [2.061, 5.0, 2.376], [5.961, 14.367, 3.679], [3.208, 5.776, 9.276], [11.444, 1.996, 10.301], [6.906, 5.371, 14.082], [11.28, 11.128, 6.569], [0.99, 3.487, 8.041], [6.198, 4.941, 7.951], [9.914, 4.712, 8.999], [6.154, 0.581, 7.61], [2.59, 11.116, 12.756], [8.029, 3.0, 5.07], [8.76, 2.498, 1.676], [9.86, 4.216, 12.466], [3.846, 11.902, 1.843], [6.062, 6.167, 4.12], [0.282, 12.865, 1.597], [5.363, 10.354, 10.05], [0.242, 1.595, 11.026], [12.797, 13.033, 9.292], [5.039, 8.475, 6.984], [7.935, 7.51, 10.222], [8.797, 8.755, 13.871], [10.653, 5.097, 3.51], [13.976, 3.397, 4.433], [10.775, 4.085, 6.953], [13.655, 7.269, 3.492], [10.929, 9.131, 3.571], [5.046, 13.654, 10.931], [0.72, 7.675, 7.134]]}}, "structure_relaxed_by_dft": {"cubic_cell_side_angstrom": 14.361, "positions_angstrom": {"As": [[11.978, 3.394, 12.057], [9.24, 1.758, 11.608], [1.307, 12.09, 4.852], [13.223, 0.095, 0.65], [13.445, 11.607, 7.432], [3.614, 6.239, 1.038], [12.007, 11.22, 4.302], [6.017, 10.629, 7.612], [9.689, 11.238, 13.825], [2.682, 0.702, 10.703], [5.319, 5.488, 12.346], [8.294, 0.457, 0.373], [0.03, 1.322, 8.715], [1.627, 4.097, 10.308], [9.831, 13.981, 7.796], [5.653, 7.962, 10.008]], "Ge": [[6.806, 3.21, 0.662], [1.532, 6.79, 3.738], [7.237, 0.893, 5.526], [4.082, 12.964, 12.931], [8.85, 9.906, 2.796], [12.378, 8.095, 12.956], [6.129, 4.382, 5.647], [4.452, 1.835, 3.662], [8.241, 6.21, 8.171], [14.037, 11.361, 10.771], [6.894, 7.966, 5.422], [2.419, 13.776, 1.606], [12.94, 2.774, 2.365], [12.625, 5.494, 4.552]], "Se": [[7.854, 12.015, 12.463], [11.715, 4.587, 1.45], [2.38, 10.86, 6.678], [13.888, 6.268, 12.614], [7.004, 10.076, 4.3], [3.745, 2.879, 10.464], [4.323, 12.213, 6.91], [5.583, 12.419, 0.356], [2.177, 7.921, 9.049], [2.804, 8.684, 3.015], [10.319, 0.407, 13.388], [9.538, 12.826, 10.98], [10.603, 7.218, 14.31], [2.273, 0.938, 3.445], [2.079, 6.089, 5.923], [9.038, 7.431, 6.287], [8.973, 11.983, 1.637], [13.568, 9.117, 10.063], [9.104, 13.766, 5.52], [5.218, 7.905, 12.406], [2.351, 8.297, 0.738], [13.982, 13.467, 5.968], [4.907, 3.499, 2.04], [8.772, 12.042, 8.854], [13.737, 9.776, 14.022], [4.117, 3.096, 5.662], [11.389, 8.889, 10.954], [0.079, 2.194, 0.63], [2.039, 11.575, 10.5], [6.595, 1.558, 13.335], [11.831, 0.692, 2.568], [14.206, 10.173, 4.455], [13.05, 11.704, 12.902], [12.429, 5.879, 6.862], [3.208, 4.971, 13.404], [12.733, 5.322, 10.801], [8.357, 1.417, 8.506], [2.133, 0.111, 8.422], [2.799, 0.438, 13.876], [7.576, 8.508, 1.34], [1.952, 4.975, 2.293], [5.926, 14.346, 3.785], [3.134, 5.819, 9.286], [11.328, 1.84, 10.321], [6.894, 5.459, 14.216], [11.251, 11.01, 6.596], [0.813, 3.542, 8.137], [6.153, 5.073, 7.918], [9.901, 4.71, 8.978], [6.275, 0.723, 7.688], [2.752, 10.969, 12.669], [8.008, 3.096, 5.041], [8.758, 2.412, 1.699], [9.624, 3.97, 12.454], [3.835, 11.854, 1.847], [6.053, 6.195, 4.062], [0.275, 12.802, 1.806], [5.427, 10.351, 9.967], [0.205, 1.535, 11.1], [12.79, 12.861, 9.395], [5.103, 8.523, 6.875], [8.062, 7.574, 10.1], [8.825, 8.691, 13.731], [10.551, 5.165, 3.408], [13.833, 3.431, 4.45], [10.949, 3.993, 7.043], [13.595, 7.281, 3.369], [10.953, 9.114, 3.507], [5.047, 13.682, 10.945], [0.807, 7.714, 7.104]]}}, "run_times": ["melt and quench on a learned NEP in LAMMPS, and an anneal on PET-MAD-S 1.6, 6 runs (100 atoms): 870 to 1,240 s each on 4 vCPUs (AMD EPYC).", "r²SCAN+rVV10 relaxation in VASP, 6 runs (100 atoms): 458 to 1,312 s each on 16 vCPUs (AMD EPYC, Intel Xeon).", "r²SCAN response to a field in VASP, with no result, 2 runs: 121 to 129 s each on 16 vCPUs (AMD EPYC).", "r²SCAN+rVV10 elastic constants in VASP, 6 runs (100 atoms): 736 to 1,280 s each on 16 vCPUs (AMD EPYC, Intel Xeon).", "HSE06 levels in VASP, 4 runs (100 atoms): 196 to 381 s each on 16 vCPUs (AMD EPYC).", "r²SCAN optical spectrum in VASP, 4 runs (100 atoms): 549 to 1,027 s each on 16 vCPUs (AMD EPYC).", "r²SCAN response to a field in VASP, 2 runs (100 atoms): 1,829 to 2,006 s each on 16 vCPUs (AMD EPYC).", "r²SCAN+rVV10 force constants in VASP, 2 runs (100 atoms): 500 to 555 s each on 16 vCPUs (AMD EPYC)."]}